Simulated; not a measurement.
{"formula": "Ca3Au2Al7", "space_group": "R-3m", "property": "relaxed structure and formation energy", "method": {"name": "r²SCAN", "program": "dft", "known_error": "On alloys and other crystals with few anions or none in our tests, it missed measured formation enthalpies by 0.05 eV per atom and volumes by 1.5% on average. Its competing phases and elements may have used any of our builds. Put on one zero, their energies agreed within 0.13 meV per atom in nine of ten, but about one magnetic run in fifty ended in another state."}, "notes": ["A learned potential took the relaxation's first steps, and DFT finished it. No distortion of lower symmetry was looked for, except any that an order of spins or orbitals brings, so the crystal may be unstable against one.", "The values with spin–orbit coupling rest on a further run, with no atom moved. All the others leave it out.", "The hull is built from a list of measured and predicted phases of these elements, in the same method. Most of those were relaxed by a learned potential and then loosely by DFT, which in a few left the potential's cell as it was.", "In our tests the cohesive energies of 22 transition metals missed by 0.4 eV per atom on average, and a compound carries its elements' errors in proportion.", "The states at the Fermi level are averaged over about 0.1 eV.", "A label such as Ca1 counts that element's sites, in the structure's order.", "The formation energy is relative to fcc Ca, fcc Au and fcc Al.", "Our list of phases has no other structure of this formula, so none was compared."], "values": {"formation_energy_eV_per_atom": -0.482, "energy_above_hull_meV_per_atom": 41, "cohesive_energy_eV_per_atom": 3.67, "band_gap_eV": 0.0, "states_at_fermi_level_per_eV_per_atom": 0.38, "unenhanced_sommerfeld_coefficient_mJ_per_K2_per_mol_of_atoms": 0.9, "density_g_per_cm3": 4.85, "volume_Å3_per_atom": 20.06, "magnetic_order": "none", "formation_energy_with_spin_orbit_eV_per_atom": -0.491, "band_gap_with_spin_orbit_eV": 0.0, "states_at_fermi_level_with_spin_orbit_per_eV_per_atom": 0.38, "dimensions_of_bonding": 3, "is_polar": false, "nearest_neighbours_Å": {"Au–Al": 2.65, "Al–Al": 2.76, "Ca–Au": 3.24, "Ca–Al": 3.27}, "neighbours": {"Ca1": "6 Au at 3.24 Å, 12 Al at 3.53 Å and 2 Ca at 3.80 Å", "Ca2": "12 Al (6 at 3.27, 3 at 3.29 and 3 at 3.30 Å) and 4 Ca (3 at 3.46 and 1 at 3.80 Å)", "Au": "6 Al (3 at 2.65 and 3 at 2.72 Å), 3 Ca at 3.24 Å and 3 Au at 3.25 Å", "Al1": "6 Al at 2.81 Å and 6 Ca at 3.30 Å [icosahedron]", "Al2": "2 Au at 2.65 and 2.72 Å, 5 Al (2 at 2.76, 1 at 2.81 and 2 at 2.86 Å) and 5 Ca (2 at 3.27, 1 at 3.29 and 2 at 3.53 Å) [icosahedron]"}, "lowest_mixture_of_other_formulas": [{"formula": "CaAuAl3", "space_group": "I4mm", "share_of_atoms": 0.417, "formation_energy_eV_per_atom": -0.54, "structure_is_from": "the Materials Project"}, {"formula": "CaAuAl2", "space_group": "Cmcm", "share_of_atoms": 0.333, "formation_energy_eV_per_atom": -0.62, "structure_is_by_analogy": true}, {"formula": "CaAl2", "space_group": "Fd-3m", "share_of_atoms": 0.25, "formation_energy_eV_per_atom": -0.363, "structure_is_from": "the Materials Project"}], "energy_above_that_mixture_meV_per_atom": 41}, "structure": {"cell": {"a": 5.617, "c": 26.431}, "sites": [["Ca", "3a", 0, 0, 0], ["Ca", "6c", 0, 0, 0.1438], ["Au", "6c", 0, 0, 0.3359], ["Al", "3b", 0, 0, 0.5], ["Al", "18h", 0.1635, 0.8365, 0.2526]], "relaxed_in": "r²SCAN", "before_relaxation": {"source": "a calculated one from the Alexandria database", "space_group": "R-3m", "cell": {"a": 5.657, "c": 26.545}, "sites": [["Ca", "3a", 0, 0, 0], ["Ca", "6c", 0, 0, 0.1432], ["Au", "6c", 0, 0, 0.3361], ["Al", "3b", 0, 0, 0.5], ["Al", "18h", 0.1632, 0.8368, 0.252]]}}, "notes_on_the_results": {"notes": ["The relaxed crystal is itself among the listed phases, one built by analogy with a form of Ca₃Ag₂Al₇.", "No lower state came from starting with parallel or opposed spins."]}, "run_times": {"relaxation_and_ground_state": ["The learned potential PET-MAD, first guess at the structure, which DFT may not use (12 atoms): 12 s on 4 vCPUs (AMD EPYC).", "r²SCAN single point, 8 runs (12 atoms): from 8 s (49 k-points, spin-polarised) to 27 s (196 k-points, spin-polarised, light settings) on 4 vCPUs (AMD EPYC), summing to 1.9 min.", "r²SCAN single point, 3 runs (24 atoms, spin-polarised, light settings): from 12 s (98 k-points) to 22 s (100 k-points) on 16 vCPUs (AMD EPYC), summing to 46 s.", "r²SCAN relaxation, 2 runs (12 atoms): 7 s (196 k-points, 5 steps) and 10 s (392 k-points, 4 steps) on 16 vCPUs (AMD EPYC).", "r²SCAN single point with band energies (12 atoms, 196 k-points, bands at 98 k-points): 8 s on 16 vCPUs (AMD EPYC).", "r²SCAN single point with density of states (12 atoms, 108 k-points, 864-point k-mesh for the density of states): 10 s on 16 vCPUs (AMD EPYC).", "r²SCAN+SOC single point with density of states (12 atoms, 108 k-points, 864-point k-mesh for the density of states): 19 s on 16 vCPUs (AMD EPYC).", "Together these used 35 vCPU-minutes."]}}